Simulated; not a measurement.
{"title": "On GaF₃(01-12) at its fivefold site, one Ga atom takes 2 NH₂ in exchange for the surface's halide", "sort": "ligand exchange", "process": "A model of a step in thermal atomic layer etching. Materials and reagents are varied systematically, so this pair needn't be a known or workable etch.", "surface": "GaF₃(01-12) at its fivefold site. The reacting atom is one of the top Ga atoms, chosen for its low coordination. It starts with 5 F as neighbours, of which no F is terminal.", "notation": "Each energy is that of its equation's right side less the left, so it's negative where energy is released. What isn't in square brackets is a gas.", "series": [{"series": "On fluorides and fluorinated surfaces, a metal atom takes 2 NH₂ in exchange for the surface's halide", "what_changes": "the surface", "here": "GaF₃(01-12) at its fivefold site"}, {"series": "On GaF₃(01-12) at its fivefold site, one Ga atom takes 2 of an anionic ligand in exchange for the surface's halide", "what_changes": "the ligand", "here": "NH₂"}, {"series": "On GaF₃(01-12) at its fivefold site, one Ga atom takes one NH₂ after another", "what_changes": "their number", "here": 2}], "method": {"slab": "The slab was cut from the crystal, at r²SCAN+rVV10's lattice, as a stoichiometric and nonpolar one whose ending the learned potential PET-MAD chose. Both its sides were relaxed in r²SCAN+rVV10 before its lowest atoms were held. For this record DFT relaxed all but the 56 held atoms of the slab's 192 (Ga₄₈F₁₄₄), in a periodic cell of 14.21 by 14.21 Å at 86° (2.01 nm²) that is 30 Å high.", "dft": "Plane-wave PAW DFT in our DFT code, with a cutoff of 570 eV (around which the plane waves fade out), the Γ point alone, Gaussian smearing of 0.02 eV and a dipole correction. Each gas is one molecule in a box, at the same cutoff. Structures were converged on r²SCAN+rVV10's own forces, to 0.03 eV/Å unless a doubt says otherwise, by our optimiser, in which a learned potential only chooses the next point. Each energy is then a single point with a search for lower electronic states, magnetic ones included. The values in HSE06-D3(BJ), rev-vdW-DF2, RPBE and ωB97M-V are such single points on r²SCAN+rVV10's structures, and not those methods' own minima or saddles. RPBE has no dispersion term, so can put a state that dispersion binds, as it does a large adsorbed molecule, far too high.", "search": "Each changed surface was searched with the potential PET-MAD-S 1.6, learned from r²SCAN without spin, with D3(BJ) added, in 144 to 480 relaxations from random starts, short hot dynamics, ligands placed anew and hops of anions. Only forms in which every ligand is whole and bonded to the reacting atom, and no other metal atom has moved by over 1.6 Å, were counted. Those counts include a deeper search, from new starts and with more moves of anions, for the surface with 2 NH₂ on its Ga atom and 2 F fewer and the surface without its Ga atom and 3 F. The vacancy was also searched without the limit on moves. More starts were then made from these states' forms and their relatives' (with other ligands, or more or fewer, on this slab or a like one), and most were first relaxed and ranked with a second learned potential. Such a start led DFT to the given form of [the surface without its Ga atom and 3 F, with its other metal atoms free to change sites]. This record's counts and times leave out that ranking, and the starts that weren't kept. Molecules' shapes and spins were searched with the learned potential OrbMol-v2. DFT relaxed the lowest one or few of each, and its own lowest is given. A lower form may exist.", "crystal": "The bulk crystal is GaF₃ in the space group R-3c, relaxed in r²SCAN+rVV10, with a 5×5×5 mesh of k-points."}, "known_errors": ["This sort missed our check against the temperatures at which chlorosilanes and TiCl₄ begin to etch fluoride powders, which tests only an order. Over 17 cases, the energy of an atom's whole removal from one flat face in r²SCAN+rVV10 put 28 of 38 like pairs (74%) in the measured order, where the mark was 75% and chance gives 50%. Those cases rest on seven slabs, and no other ligand or sort of surface was tested.", "A search with twice the effort and another seed led DFT to a form of one of the changed surfaces over 0.1 eV lower in 11 of 46 repeated cases (by up to 1.33 eV). Those repeats were made without any deeper search. On halides, slabs with 1.5 to 2.1 times the atoms changed 12 cases' energies by 0.076 eV on average (2.1% of their mean size), and by at most 0.22. VASP, on the same structures and where it found the same total moments, changed 26 cases' energies by 0.035 eV on average (1.3% of their mean size), and by at most 0.18. A finer k-mesh changed 24 cases' energies by 0.007 eV on average (0.2% of their mean size), and by at most 0.08.", "With two or more ligands on the atom, one search alone can miss a far lower form. ", "Molecules and crystals passed our check of the changes between like cases, against measured or tabulated enthalpies, which include the vibrations that these energies lack. r²SCAN+rVV10's mean errors, with their shares of the enthalpies' mean size, were 0.17 eV (5%) for 19 sublimations of halides, 0.10 eV (9%) for 13 gaseous dimers and adducts, 0.31 eV (33%) for 9 gas reactions that each exchange two to four F for Cl (half of it from InF₃ alone) and 0.33 eV (35%) for 4 reactions that form gaseous acetylacetonates. In the first two groups its values mostly lie above the enthalpies. On r²SCAN+rVV10's structures the four shares were 4, 8, 50 and 52% in HSE06-D3(BJ); 11, 10, 39 and 46% in rev-vdW-DF2; 43, 42, 41 and 53% in RPBE; 4, 5, 35 and 24% in ωB97M-V.", "Energies are electronic ones, extrapolated to no smearing, with no zero-point, thermal or entropy terms and no spin–orbit coupling. They hold for this slab and coverage, and the slab's size wasn't varied for this case.", "These are differences between minima. No barrier was calculated, nor any decomposition of the ligands, and each gas is the one written molecule, though some would condense or form larger ones."], "values": [{"quantity": "energy to take up the last ligand from its acid", "definition": "[the surface with 1 NH₂ on its Ga atom and 1 F fewer] + NH₃ → [the surface with 2 NH₂ on its Ga atom and 2 F fewer] + HF", "eV": {"r²SCAN+rVV10": 0.2, "HSE06-D3(BJ)": 0.1, "rev-vdW-DF2": 0.07, "RPBE": 0.3, "ωB97M-V": 0.14}, "agreement": "The 4 methods with dispersion agree on the sign, and span 0.13 eV, or 65% of r²SCAN+rVV10's value. RPBE, without dispersion, has the same sign as r²SCAN+rVV10."}, {"quantity": "energy for the atom to leave with its ligands", "definition": "[the surface with 2 NH₂ on its Ga atom and 2 F fewer] → [the surface without its Ga atom and 3 F] + GaF(NH₂)₂", "eV": {"r²SCAN+rVV10": 5.68, "HSE06-D3(BJ)": 5.25, "rev-vdW-DF2": 4.83, "RPBE": 3.04, "ωB97M-V": 5.49}, "agreement": "The 4 methods with dispersion agree on the sign, and span 0.85 eV, or 15% of r²SCAN+rVV10's value. RPBE, without dispersion, has the same sign as r²SCAN+rVV10."}, {"quantity": "energy for the atom to leave as its plain halide", "definition": "[the starting surface] → [the surface without its Ga atom and 3 F] + GaF₃", "eV": {"r²SCAN+rVV10": 4.76, "HSE06-D3(BJ)": 4.23, "rev-vdW-DF2": 3.73, "RPBE": 2.28, "ωB97M-V": 4.55}, "agreement": "The 4 methods with dispersion agree on the sign, and span 1.03 eV, or 22% of r²SCAN+rVV10's value. RPBE, without dispersion, has the same sign as r²SCAN+rVV10."}, {"quantity": "energy of the whole removal from this site", "definition": "[the starting surface] + 2 NH₃ → [the surface without its Ga atom and 3 F] + GaF(NH₂)₂ + 2 HF", "eV": {"r²SCAN+rVV10": 5.51, "HSE06-D3(BJ)": 4.86, "rev-vdW-DF2": 4.42, "RPBE": 3.08, "ωB97M-V": 5.2}, "agreement": "The 4 methods with dispersion agree on the sign, and span 1.09 eV, or 20% of r²SCAN+rVV10's value. RPBE, without dispersion, has the same sign as r²SCAN+rVV10."}, {"quantity": "energy of the vacancy's healing", "definition": "[the surface without its Ga atom and 3 F] → [the surface without its Ga atom and 3 F, with its other metal atoms free to change sites]", "eV": {"r²SCAN+rVV10": -1.06, "HSE06-D3(BJ)": -1.05, "rev-vdW-DF2": -1.06, "RPBE": -1.36, "ωB97M-V": -1.1}, "agreement": "The 4 methods with dispersion agree on the sign, and span 0.05 eV, or 5% of r²SCAN+rVV10's value. RPBE, without dispersion, has the same sign as r²SCAN+rVV10."}, {"quantity": "energy of the whole removal from the bulk crystal", "definition": "[one Ga atom's share of the bulk crystal] + 2 NH₃ → GaF(NH₂)₂ + 2 HF", "eV": {"r²SCAN+rVV10": 3.68, "HSE06-D3(BJ)": 3.16, "rev-vdW-DF2": 2.9, "RPBE": 1.94, "ωB97M-V": 3.41}, "agreement": "The 4 methods with dispersion agree on the sign, and span 0.78 eV, or 21% of r²SCAN+rVV10's value. RPBE, without dispersion, has the same sign as r²SCAN+rVV10."}], "notes": ["In the search for the surface with 2 NH₂ on its Ga atom and 2 F fewer, the learned potential met a form 0.33 eV below its own lowest, in which a ligand broke up or bonded to another atom than a metal's, and which DFT didn't calculate. That form was passed over, so the state may be metastable.", "With 2 NH₂, 1 of the surface's own F has gone to a new site, and that state's energy includes this, on which the methods can differ much.", "The energies of leaving and removal are to the vacancy at the atom's own site. Adding the energy of healing gives them once its neighbours have moved."], "states": {"about": "All of these are r²SCAN+rVV10's, unless a key names another method. An atom's number is its place in the cell, and a bonded neighbour is any atom within about 1.3 times the sum of the covalent radii. A slab's gap and edges are those of the whole thin slab at its k-points, surface states and underside included, so they aren't the material's own. Where a molecule has no bound empty level, its LUMO is a state of its box. The dipole is the whole cell's, and is positive where its positive end is on top. Numbers differ from state to state. Positions are those of the reacting atom, its ligands and their bonded neighbours, or of the atoms around a vacancy, with the vacuum along +z.", "each": [{"state": "the starting surface", "formula": "Ga₄₈F₁₄₄", "bonded_neighbours_Å": {"Ga44": "F173 1.83, F96 1.84, F172 1.84, F171 1.85, F175 1.85"}, "bonds_that_tie_it_to_the_surface_Å": {"Ga44": [1.83, 1.84, 1.84, 1.85, 1.85]}, "bader_charges_e": {"Ga44": 2.23}, "gap_eV": {"r²SCAN+rVV10": 4.49, "HSE06-D3(BJ)": 6.03}, "band_edges_from_the_vacuum_eV": {"r²SCAN+rVV10": {"highest_filled": -10.25, "lowest_empty": -5.76}, "HSE06-D3(BJ)": {"highest_filled": -11.43, "lowest_empty": -5.4}}, "dipole_e_Å": 0.0, "positions_Å": "Ga44 1.17 7.77 14.68; F96 -0.48 7.32 15.37; F171 2.97 8.10 14.45; F172 1.01 9.45 15.44; F173 0.60 8.18 12.99; F175 1.55 5.98 14.48"}, {"state": "the surface with 1 NH₂ on its Ga atom and 1 F fewer", "formula": "Ga₄₈NH₂F₁₄₃", "other_starts_relaxed_by_dft_lie_higher_by_eV": [0.06, 0.3, 0.34], "bonded_neighbours_Å": {"Ga44": "F172 1.84, F170 1.85, F171 1.90, F174 1.91, N192 1.90"}, "bonds_that_tie_it_to_the_surface_Å": {"Ga44": [1.84, 1.85, 1.9, 1.91]}, "ligands'_bonds_to_metal_atoms_Å": ["NH₂: N192–Ga15 2.00, N192–Ga44 1.90"], "rise_from_its_starting_place_Å": 0.07, "bader_charges_e": {"Ga44": 2.1, "N192": -1.31, "sum over the ligands": -0.41}, "gap_eV": {"r²SCAN+rVV10": 4.36, "HSE06-D3(BJ)": 5.78}, "dipole_e_Å": 0.29}, {"state": "the surface with 2 NH₂ on its Ga atom and 2 F fewer", "formula": "Ga₄₈N₂H₄F₁₄₂", "other_starts_relaxed_by_dft_lie_higher_by_eV": [0.05, 0.06, 0.06], "bonded_neighbours_Å": {"Ga44": "F171 1.86, F170 1.92, F173 1.93, N194 1.91, N191 2.01"}, "bonds_that_tie_it_to_the_surface_Å": {"Ga44": [1.86, 1.92, 1.93]}, "ligands'_bonds_to_metal_atoms_Å": ["NH₂: N191–Ga44 2.01, N191–Ga46 1.94", "NH₂: N194–Ga15 2.00, N194–Ga44 1.91"], "rise_from_its_starting_place_Å": 0.21, "bader_charges_e": {"Ga44": 2.01, "N191": -1.29, "N194": -1.31, "sum over the ligands": -0.83}, "gap_eV": {"r²SCAN+rVV10": 4.29, "HSE06-D3(BJ)": 5.81}, "band_edges_from_the_vacuum_eV": {"r²SCAN+rVV10": {"highest_filled": -9.51, "lowest_empty": -5.23}, "HSE06-D3(BJ)": {"highest_filled": -10.66, "lowest_empty": -4.85}}, "dipole_e_Å": 0.62, "positions_Å": "Ga15 -2.28 7.78 15.15; Ga44 1.20 7.79 14.90; Ga46 4.78 7.69 14.89; F170 0.89 9.63 15.35; F171 0.81 8.15 13.12; F173 1.62 5.97 14.39; N191 3.04 8.03 15.68; H192 3.05 9.00 16.00; H193 3.02 7.44 16.51; N194 -0.43 7.39 15.82; H195 -0.39 6.43 16.18; H196 -0.45 7.98 16.66"}, {"state": "NH₃", "formula": "NH₃", "bonded_neighbours_Å": {"H1": "N2 1.01"}, "bader_charges_e": {"H1": 0.35, "N2": -1.05}}, {"state": "HF", "formula": "HF", "bonded_neighbours_Å": {"H1": "F2 0.92"}, "bader_charges_e": {"H1": 0.72, "F2": -0.72}}, {"state": "the surface without its Ga atom and 3 F", "formula": "Ga₄₇F₁₄₁", "other_starts_relaxed_by_dft_lie_higher_by_eV": [0.08, 0.1, 0.12, 0.19], "bonded_neighbours_Å": {"F170": "Ga40 1.77", "F172": "Ga44 1.72", "F95": "Ga15 1.73", "Ga47": "F180 1.72, F158 1.84, F173 1.89, F166 1.92, F76 1.93", "Ga44": "F172 1.72, F168 1.85, F169 1.89, F98 1.91, F171 1.92", "Ga45": "F179 1.72, F140 1.83, F127 1.86, F148 1.94, F167 1.97", "Ga31": "F174 1.86, F138 1.87, F141 1.90, F139 1.91, F137 1.92, F140 1.94"}, "gap_eV": {"r²SCAN+rVV10": 4.33, "HSE06-D3(BJ)": 5.87}, "dipole_e_Å": 0.64, "positions_Å": "Ga31 8.52 7.81 14.83; Ga44 1.09 4.17 14.93; Ga45 5.00 7.67 15.12; Ga47 1.45 11.27 14.92; F95 12.64 7.85 16.36; F170 0.66 8.26 12.97; F172 1.39 5.84 15.25"}, {"state": "GaF(NH₂)₂", "formula": "GaN₂H₄F", "bonded_neighbours_Å": {"Ga1": "F2 1.75, N6 1.80, N3 1.80"}, "bader_charges_e": {"Ga1": 1.78, "F2": -0.74, "N3": -1.3, "N6": -1.3}, "homo_lumo_gap_eV": {"r²SCAN+rVV10": 5.27, "HSE06-D3(BJ)": 5.95}, "positions_Å": "Ga1 8.01 8.32 8.34; F2 8.14 9.20 9.84; N3 9.24 8.74 7.10; H4 9.73 9.62 7.21; H5 9.07 8.54 6.13; N6 6.67 7.13 8.27; H7 6.69 6.37 7.61; H8 6.26 6.83 9.14"}, {"state": "GaF₃", "formula": "GaF₃", "bonded_neighbours_Å": {"Ga1": "F4 1.72, F2 1.72, F3 1.72"}, "bader_charges_e": {"Ga1": 2.07, "F4": -0.69}}, {"state": "the surface without its Ga atom and 3 F, with its other metal atoms free to change sites", "formula": "Ga₄₇F₁₄₁", "other_starts_relaxed_by_dft_lie_higher_by_eV": [0.74, 0.94, 0.95, 1.15, 1.26], "bonded_neighbours_Å": {"F172": "Ga45 1.95, Ga44 1.96", "Ga45": "F95 1.85, F170 1.86, F169 1.90, F172 1.95, F97 1.98, F96 1.99", "F169": "Ga45 1.90, Ga47 1.97", "F170": "Ga45 1.86, Ga40 1.89", "F95": "Ga45 1.85, Ga15 1.92", "Ga15": "F174 1.71, F179 1.89, F99 1.90, F177 1.91, F95 1.92", "Ga31": "F139 1.72, F138 1.84, F137 1.90, F166 1.91, F127 2.01", "Ga16": "F102 1.85, F101 1.87, F100 1.89, F177 1.90, F99 1.91, F98 1.93"}, "gap_eV": {"r²SCAN+rVV10": 4.44, "HSE06-D3(BJ)": 5.98}, "dipole_e_Å": 0.3}]}, "run_times": ["r²SCAN+rVV10 relaxation in our DFT code, with the learned potential PET-MAD choosing the steps, 20 runs (188 to 196 atoms): 59 to 362 s each on 16 vCPUs (AMD EPYC, AMD EPYC 9755, Intel Xeon).", "r²SCAN+rVV10 single point in our DFT code, with a search for lower electronic states, 20 runs (188 to 196 atoms): 98 to 411 s each on 16 vCPUs (AMD EPYC, AMD EPYC 9755, Intel Xeon).", "search for low forms with the learned potential PET-MAD and D3(BJ), 7 runs (188 to 196 atoms): 1,884 to 4,671 s each on 16 vCPUs (AMD EPYC, Intel Xeon).", "search for low forms with the learned potential PET-MAD and D3(BJ) (192 atoms): 2,441 s on 32 vCPUs (Intel Xeon).", "rev-vdW-DF2 single point in our DFT code, with a search for lower electronic states, 5 runs (188 to 196 atoms): 71 to 273 s each on 16 vCPUs (AMD EPYC, AMD EPYC 9755, Intel Xeon).", "RPBE single point in our DFT code, with a search for lower electronic states, 5 runs (188 to 196 atoms): 50 to 176 s each on 16 vCPUs (AMD EPYC, AMD EPYC 9755, Intel Xeon).", "HSE06-D3(BJ) single point in our DFT code, with a search for lower electronic states, 2 runs (188 to 192 atoms): 20 to 21 s each on one H200.", "ωB97M-V single point in our DFT code, with a search for lower electronic states (192 atoms): 58 s on one H200.", "HSE06-D3(BJ) single point in our DFT code, with a search for lower electronic states (194 atoms): 964 s on 16 vCPUs (AMD EPYC 9755).", "a run of our DFT code that needed more memory (194 atoms): 1,577 s on 16 vCPUs (AMD EPYC 9755).", "ωB97M-V single point in our DFT code, with a search for lower electronic states, 4 runs (188 to 196 atoms): 59 to 70 s each on one H100.", "HSE06-D3(BJ) single point in our DFT code, with a search for lower electronic states, 2 runs (188 to 196 atoms): 21 to 24 s each on one H100.", "search for a molecule's low forms with the learned potential OrbMol-v2, 4 runs (2 to 8 atoms): 16 to 19 s each on 8 vCPUs (AMD EPYC).", "r²SCAN+rVV10 relaxation of a molecule in our DFT code, with the learned potential OrbMol-v2 choosing the steps, 4 runs (2 to 8 atoms): 12 to 32 s each on 16 vCPUs (AMD EPYC, Intel Xeon).", "r²SCAN+rVV10 single point of a molecule in our DFT code, with a search for lower electronic states, 4 runs (2 to 8 atoms): 29 to 81 s each on 8 vCPUs (AMD EPYC, AMD EPYC 9755, Intel Xeon).", "rev-vdW-DF2 single point of a molecule in our DFT code, with a search for lower electronic states, 4 runs (2 to 8 atoms): 18 to 109 s each on 8 vCPUs (AMD EPYC, Intel Xeon).", "RPBE single point of a molecule in our DFT code, with a search for lower electronic states, 4 runs (2 to 8 atoms): 9 to 29 s each on 8 vCPUs (AMD EPYC, AMD EPYC 9755, Intel Xeon).", "HSE06-D3(BJ) single point of a molecule in our DFT code, with a search for lower electronic states, 4 runs (2 to 8 atoms): 19 to 103 s each on 8 vCPUs (AMD EPYC, Intel Xeon).", "ωB97M-V single point of a molecule in our DFT code, with a search for lower electronic states, 3 runs (2 to 4 atoms): 61 to 191 s each on 8 vCPUs (AMD EPYC, Intel Xeon).", "a run of our DFT code that needed more memory (8 atoms): 248 s on 8 vCPUs (Intel Xeon).", "ωB97M-V single point of a molecule in our DFT code, with a search for lower electronic states (8 atoms): 112 s on 16 vCPUs (Intel Xeon).", "r²SCAN+rVV10 single point of the bulk crystal in our DFT code, with a search for lower electronic states (8 atoms): 5 s on 16 vCPUs (AMD EPYC).", "rev-vdW-DF2 single point of the bulk crystal in our DFT code, with a search for lower electronic states (8 atoms): 5 s on 16 vCPUs (AMD EPYC).", "RPBE single point of the bulk crystal in our DFT code, with a search for lower electronic states (8 atoms): 4 s on 16 vCPUs (AMD EPYC).", "HSE06-D3(BJ) single point of the bulk crystal in our DFT code, with a search for lower electronic states (8 atoms): 56 s on 16 vCPUs (AMD EPYC).", "ωB97M-V single point of the bulk crystal in our DFT code, with a search for lower electronic states (8 atoms): 18 s on one H200."]}